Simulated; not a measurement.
{"formula": "Y4Ga3Al", "space_group": "Pmm2", "property": "relaxed structure and formation energy", "method": {"name": "r²SCAN", "program": "dft", "known_error": "On alloys and other crystals with few anions or none in our tests, it missed measured formation enthalpies by 0.05 eV per atom and volumes by 1.5% on average. Its competing phases and elements may have used any of our builds. Put on one zero, their energies agreed within 0.13 meV per atom in nine of ten, but about one magnetic run in fifty ended in another state."}, "notes": ["A learned potential took the relaxation's first steps, and DFT finished it. No distortion of lower symmetry was looked for, except any that an order of spins or orbitals brings, so the crystal may be unstable against one.", "The hull is built from a list of measured and predicted phases of these elements, in the same method. Most of those were relaxed by a learned potential and then loosely by DFT, which in a few left the potential's cell as it was.", "In our tests the cohesive energies of 22 transition metals missed by 0.4 eV per atom on average, and a compound carries its elements' errors in proportion.", "The states at the Fermi level are averaged over about 0.1 eV.", "A label such as Y1 counts that element's sites, in the structure's order.", "The formation energy is relative to hcp Y (ferromagnetic in r²SCAN, unlike the real metal; the moments lower that metal by about 40 meV per Y atom), α-Ga and fcc Al.", "Our list of phases has no other structure of this formula, so none was compared."], "caution": "Some of these results are doubtful; see the notes after them.", "structure": {"cell": {"a": 4.088, "b": 4.341, "c": 10.945}, "sites": [["Y", "1a", 0, 0, 0], ["Y", "1b", 0, 0.5, 0.4965], ["Y", "1c", 0.5, 0, 0.7164], ["Y", "1d", 0.5, 0.5, 0.2207], ["Ga", "1a", 0, 0, 0.286], ["Ga", "1b", 0, 0.5, 0.7817], ["Ga", "1c", 0.5, 0, 0.4327], ["Al", "1d", 0.5, 0.5, 0.9271]], "relaxed_in": "r²SCAN", "before_relaxation": {"source": "a calculated one from the Alexandria database", "space_group": "Pmm2", "cell": {"a": 4.066, "b": 4.381, "c": 10.98}, "sites": [["Y", "1a", 0, 0, 0], ["Y", "1b", 0, 0.5, 0.4974], ["Y", "1c", 0.5, 0, 0.7172], ["Y", "1d", 0.5, 0.5, 0.2206], ["Ga", "1a", 0, 0, 0.2831], ["Ga", "1b", 0, 0.5, 0.78], ["Ga", "1c", 0.5, 0, 0.435], ["Al", "1d", 0.5, 0.5, 0.9302]]}}, "values": {"formation_energy_eV_per_atom": -0.694, "energy_above_hull_meV_per_atom": 2, "cohesive_energy_eV_per_atom": 4.27, "band_gap_eV": 0.0, "states_at_fermi_level_per_eV_per_atom": 0.56, "unenhanced_sommerfeld_coefficient_mJ_per_K2_per_mol_of_atoms": 1.32, "density_g_per_cm3": 5.06, "volume_Å3_per_atom": 24.27, "magnetic_order": "ferromagnetic", "kind_of_order_is_decided_in_this_method": true, "net_moment_μB_per_formula_unit": 1.02, "dimensions_of_bonding": 3, "is_polar": true, "nearest_neighbours_Å": {"Ga–Al": 2.59, "Ga–Ga": 2.6, "Y–Ga": 3.06, "Y–Al": 3.09}, "neighbours": {"Y1": "4 Al at 3.09 Å, 3 Ga (1 at 3.13 and 2 at 3.23 Å) and 6 Y (2 at 3.72 and 4 at 3.84 Å)", "Y2": "7 Ga (4 at 3.06, 1 at 3.12 and 2 at 3.17 Å) and 6 Y (2 at 3.65 and 4 at 3.83 Å)", "Y3": "5 Ga (4 at 3.07 and 1 at 3.10 Å), 2 Al at 3.17 Å and 6 Y (2 at 3.72 and 4 at 3.83 Å)", "Y4": "6 Ga (4 at 3.07 and 2 at 3.18 Å), 1 Al at 3.21 Å and 6 Y (2 at 3.65 and 4 at 3.84 Å)", "Ga1 and Ga3": "2 Ga at 2.60 Å (104° apart) and 7 Y at 3.06 to 3.18 Å", "Ga2": "2 Al at 2.59 Å (104° apart) and 7 Y (4 at 3.07, 1 at 3.12 and 2 at 3.23 Å)", "Al": "2 Ga at 2.59 Å (104° apart) and 7 Y (4 at 3.09, 2 at 3.17 and 1 at 3.21 Å)"}, "lowest_mixture_of_other_formulas": [{"formula": "YGa", "space_group": "Cmcm", "share_of_atoms": 0.5, "formation_energy_eV_per_atom": -0.764, "structure_is_from": "the Materials Project"}, {"formula": "Y3Ga2", "space_group": "I4/mcm", "share_of_atoms": 0.312, "formation_energy_eV_per_atom": -0.653, "structure_is_from": "the Materials Project"}, {"formula": "YAl2", "space_group": "Fd-3m", "share_of_atoms": 0.188, "formation_energy_eV_per_atom": -0.581, "structure_is_from": "the Materials Project"}], "energy_above_that_mixture_meV_per_atom": 2}, "notes_on_the_results": {"notes": ["The relaxed crystal is itself among the listed phases, one from Alexandria.", "DFT often gives a metal weak moments that the real one lacks, so this one's may not be real."]}, "run_times": {"relaxation_and_ground_state": ["The learned potential PET-MAD, first guess at the structure, which DFT may not use (8 atoms): 12 s on 4 vCPUs (AMD EPYC).", "r²SCAN single point, 11 runs (8 atoms): from 10 s (168 k-points, light settings) to 33 s (168 k-points, spin-polarised, light settings) on 4 vCPUs (AMD EPYC), summing to 4.4 min.", "r²SCAN single point (8 atoms, 432 k-points, spin-polarised): 21 s on 16 vCPUs (AMD EPYC).", "r²SCAN relaxation, 3 runs (8 atoms, 5 steps): from 12 s (196 k-points) to 19 s (196 k-points, spin-polarised) on 16 vCPUs (AMD EPYC), summing to 45 s.", "r²SCAN single point with band energies (8 atoms, 432 k-points, bands at 216 k-points, spin-polarised): 33 s on 16 vCPUs (AMD EPYC).", "Together these used 45 vCPU-minutes."]}}